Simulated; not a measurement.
{"formula": "Cu2CdSiSe2S2", "space_group": "C2", "property": "relaxed structure and formation energy", "method": {"name": "r²SCAN", "program": "dft", "known_error": "On compounds other than oxides and halides in our tests, it missed measured formation enthalpies by 0.06 eV per atom and volumes by 1.6% on average. Its competing phases and elements may have used one too. Put on one zero, their energies agreed within 0.13 meV per atom in nine of ten, but about one magnetic run in fifty ended in another state."}, "notes": ["A learned potential took the relaxation's first steps, and DFT finished it. No distortion of lower symmetry was looked for, except any that an order of spins or orbitals brings, so the crystal may be unstable against one.", "The hull is built from a list of measured and predicted phases of these elements, in the same method. Most of those were relaxed by a learned potential and then loosely by DFT, which in a few left the potential's cell as it was.", "In our tests the cohesive energies of 22 transition metals missed by 0.4 eV per atom on average, and a compound carries its elements' errors in proportion.", "The formation energy is relative to fcc Cu, hcp Cd, diamond Si, trigonal Se and orthorhombic S₈.", "Our list of phases has no other structure of this formula, so none was compared.", "r²SCAN puts Cu's and Ag's filled d levels too high, so such a compound's gap is typically 0.6 to 1.1 eV too narrow, and can close."], "structure": {"cell": {"a": 11.878, "b": 5.59, "c": 5.598, "beta": 117.18}, "sites": [["Cu", "4c", 0.2504, 0, 0.2791], ["Cd", "2a", 0, 0.4972, 0], ["Si", "2b", 0, 0.018, 0.5], ["Se", "4c", 0.1342, 0.7866, 0.8546], ["S", "4c", 0.1269, 0.2277, 0.4059]], "relaxed_in": "r²SCAN", "before_relaxation": {"source": "a calculated one from the Open Quantum Materials Database", "space_group": "C2", "cell": {"a": 12.012, "b": 5.609, "c": 5.625, "beta": 117}, "sites": [["Cu", "4c", 0.2499, 0, 0.2778], ["Cd", "2a", 0, 0.4926, 0], ["Si", "2b", 0, 0.0159, 0.5], ["Se", "4c", 0.1343, 0.7843, 0.8561], ["S", "4c", 0.1275, 0.2263, 0.4079]]}}, "values": {"formation_energy_eV_per_atom": -0.553, "energy_above_hull_meV_per_atom": 12, "cohesive_energy_eV_per_atom": 3.61, "band_gap_eV": 1.07, "gap_is_direct": true, "least_direct_gap_eV": 1.07, "density_g_per_cm3": 4.92, "volume_Å3_per_atom": 20.66, "magnetic_order": "none", "dimensions_of_bonding": 3, "is_polar": true, "nearest_neighbours_Å": {"Si–S": 2.16, "Cu–S": 2.28, "Si–Se": 2.29, "Cd–S": 2.56}, "neighbours": {"Cu": "2 S at 2.28 and 2.29 Å and 2 Se at 2.44 Å [CuS₂Se₂ tetrahedron, angles 100 to 115°]", "Cd": "2 S at 2.56 Å and 2 Se at 2.65 Å [CdS₂Se₂ tetrahedron, angles 105 to 116°]", "Si": "2 S at 2.16 Å and 2 Se at 2.29 Å [SiS₂Se₂ tetrahedron, angles 103 to 114°]", "Se": "1 Si at 2.29 Å, 2 Cu at 2.44 Å and 1 Cd at 2.65 Å", "S": "1 Si at 2.16 Å, 2 Cu at 2.28 and 2.29 Å and 1 Cd at 2.56 Å"}, "shortest_distances_of_other_pairs_Å": {"Cu–Si": 3.71, "Cu–Cu": 3.73, "Cu–Cd": 3.76, "Cd–Si": 3.87}, "lowest_mixture_of_other_formulas": [{"formula": "Cu5Si2S7", "space_group": "C2", "share_of_atoms": 0.5, "formation_energy_eV_per_atom": -0.55, "structure_is_by_analogy": true}, {"formula": "Cd4SiSe6", "space_group": "Cc", "share_of_atoms": 0.245, "formation_energy_eV_per_atom": -0.703, "structure_is_from": "the Materials Project"}, {"formula": "Cu2CdSiSe4", "space_group": "Pmn2_1", "share_of_atoms": 0.214, "formation_energy_eV_per_atom": -0.474, "structure_is_from": "the Materials Project"}, {"formula": "Cu4Si", "space_group": "P2_13", "share_of_atoms": 0.022, "formation_energy_eV_per_atom": -0.081, "structure_is_from": "our own calculations"}, {"formula": "CdSe", "space_group": "P6_3mc", "share_of_atoms": 0.018, "formation_energy_eV_per_atom": -0.765, "structure_is_from": "the Materials Project"}], "energy_above_that_mixture_meV_per_atom": 12}, "notes_on_the_results": {"notes": ["Through its 2 Se and 2 S, Cu shares corners with 4 Cu (Cu–S/Se–Cu 110 to 118°), 4 Cd and 4 Si. Through its 2 Se and 2 S, Cd shares corners with 8 Cu and 4 Si. Through its 2 Se and 2 S, Si shares corners with 8 Cu and 4 Cd.", "The Cu₅Si₂S₇ in the mixture lies 8 meV per atom below a measured form, which is in space group Cc (COD 2107232).", "No moments survive from a start with parallel spins.", "The band gap is direct, at Γ."]}, "run_times": {"relaxation_and_ground_state": ["The learned potential PET-MAD, first guess at the structure, which DFT may not use (8 atoms): 8 s on 4 vCPUs (AMD EPYC).", "r²SCAN single point, 2 runs (8 atoms): 11 s (60 k-points, spin-polarised) and 22 s (240 k-points) on 4 vCPUs.", "r²SCAN relaxation (8 atoms, 60 k-points, 6 steps): 25 s on 4 vCPUs (Intel Xeon Platinum 8488C).", "r²SCAN single point with band energies, 2 runs (8 atoms, 60 k-points): 12 s (bands at 5 k-points) and 62 s (bands at 110 k-points) on 4 vCPUs.", "Together these used 9.3 vCPU-minutes."]}}